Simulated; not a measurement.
{"formula": "Fe2NbSe3", "space_group": "P2_1/m", "property": "band gap", "method": {"name": "HSE06, without phonons or spin–orbit coupling", "program": "dft", "known_error": "In our tests HSE06 and r²SCAN disagreed on which magnets are half-metals, as on Co₂MnSi and Co₂FeSi, and we have no test of one spin's gap against measurement."}, "notes": ["HSE06 exaggerates a metal's splitting of the spins, and can make a half-metal of one that really has no such gap, or no moments.", "The calculation keeps the crystal's symmetry, so it could miss a gap that needs orbitals or charges to order, or atoms to pair.", "Spin–orbit coupling, which is left out, can open a gap in a partly filled 4d or 5d shell.", "The remaining notes are on the crystal's structure and ground state.", "Without a U, r²SCAN+rVV10 can turn an insulating sulfide or selenide with moments into a metal, as r²SCAN did GaV₄S₈ in our tests, though most such metals had no gap in HSE06 either.", "r²SCAN+rVV10 can give a metal moments that are too large, or that the real one lacks, and can choose the wrong order.", "r²SCAN puts the magnetic metals Cr, Fe and Co too low in energy beside many of their compounds, so this crystal's energy above the hull may be too high."], "caution": "Some of these results are doubtful; see the notes after them.", "values": {"band_gap_eV": 0.0, "gap_of_one_spin_eV": 0.5}, "structure": {"cell": {"a": 7.283, "b": 3.529, "c": 9.811, "beta": 103.02}, "sites": [["Fe", "2e", 0.0463, 0.25, 0.4336], ["Fe", "2e", 0.5909, 0.25, 0.085], ["Nb", "2e", 0.2503, 0.25, 0.7133], ["Se", "2e", 0.5973, 0.25, 0.8352], ["Se", "2e", 0.7119, 0.25, 0.4872], ["Se", "2e", 0.9325, 0.25, 0.1741]], "relaxed_in": "r²SCAN+rVV10", "starting_structure": "a calculated one from the Alexandria database"}, "ground_state": {"method": "r²SCAN+rVV10", "program": "dft", "energy_above_hull_meV_per_atom": 85, "band_gap_eV": 0.0, "magnetic_order": "ferrimagnetic", "kind_of_order_is_decided_in_this_method": false}, "notes_on_the_results": {"notes": ["The bands touch, cross or nearly do, so any gap is under 0.05 eV.", "The band edges aren't followed once the gap has closed, so how far the bands overlap or have crossed is unknown.", "It is a half-metal in HSE06: the majority spin has a gap of 0.50 eV, with the Fermi level about 0.3 eV above the gap's lower edge.", "HSE06's state is the lower of two that were found with the d or f orbitals filled differently, by 2 meV per atom.", "In r²SCAN+rVV10 it isn't a half-metal.", "The remaining notes are on the crystal's structure and ground state.", "The magnetic order is undecided, since the lowest states are too close to rank with confidence."]}, "run_times": {"this_property": ["HSE06 single point with band energies, 2 runs (12 atoms, 70 k-points, bands at 7 k-points, spin-polarised): 2.0 to 5.4 min each on 16 vCPUs (Intel Xeon).", "PBEsol+U single point, 8 runs (12 atoms, 12 k-points, spin-polarised): 11 to 17 s each on 4 vCPUs (Intel Xeon), summing to 1.9 min.", "PBEsol+U search for the lowest filling of the orbitals (12 atoms, 12 k-points, spin-polarised, light settings): 4.3 min on 4 vCPUs (Intel Xeon).", "Together these used 2.4 vCPU-hours."]}}